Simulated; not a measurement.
{"formula": "ScHf4N5", "space_group": "I4/m", "property": "dilute substitutional solute", "of": {"solute": "Si"}, "method": {"name": "r²SCAN supercell, relaxed in a fixed cell and corrected for its strain", "program": "dft", "known_error": "In pure non-magnetic metals, plain r²SCAN missed 22 measured heats of solution by 0.13 eV on average and up to 0.5, 32 changes of volume by 0.6 Å³ and up to 3.8, with transition metals' the worst, and 18 bindings with a vacancy by 0.07 eV and up to 0.2, and all three heats at saturation were 0.3 to 0.7 eV too high; no compound was checked."}, "notes": ["One atom of Si took the place of one of N or Hf or Sc in a supercell of 80 atoms that repeats every 10.1 Å, and the atoms were relaxed in the fixed cell. Each of four unlike sites was calculated.", "An element's sites are numbered in the order in which the structure lists them.", "The values leave out spin–orbit coupling."], "caution": "Some of these results are doubtful; see the notes after them.", "structure": {"cell": {"a": 7.139, "c": 4.519}, "sites": [["Sc", "2a", 0, 0, 0], ["Hf", "8h", 0.201, 0.3974, 0], ["N", "2b", 0, 0, 0.5], ["N", "8h", 0.0987, 0.6992, 0]], "relaxed_in": "r²SCAN", "starting_structure": "a calculated one from the Alexandria database"}, "values": {"replaces": "N", "site": ["N", "8h", 0.0987, 0.6992, 0], "heat_of_solution_from_its_element_eV": 2.62, "chemical_potential_of_the_replaced_atom_for_that_heat_from_its_element_eV": -3.46, "replaces_at_saturation": "Hf", "heat_of_solution_at_saturation_eV": 3.63, "change_of_volume_Å3_per_solute_atom": 13.9}, "ground_state": {"method": "r²SCAN", "program": "dft", "energy_above_hull_meV_per_atom": 10, "magnetic_order": "none"}, "notes_on_the_results": {"notes": ["Its heat of solution on N2 is 2.62 eV, counted from Si (space group Fd-3m). That is for the growth of the host that favours the solute most, with a chemical potential, counted from the element at 0 K, of −3.46 eV for N, in equilibrium with solid HfN from OQMD and solid Hf₃N₂ from the Materials Project. The heat would be 2.73 eV on N1, 3.12 eV on Hf and 3.14 eV on Sc, in the growth that favours each. So those differences needn't be site preferences. The Si prefers the site of N2 to that of Hf by 2.21 eV where the host is grown poorest in N, and the site of Hf to that of Sc by 0.02 eV where it is poorest in Hf or Sc. At saturation the heat on Hf is 3.63 eV, with chemical potentials, counted from the elements at 0 K, of −0.07 eV for Si and −1.64 eV for Hf, in equilibrium with solid HfN from OQMD, solid HfSi from the Materials Project and solid Si₃N₄ from the Materials Project. That heat depends on how stable solid HfN really is, for which only a predicted structure was used. The higher the heat at saturation, the less dissolves.", "With the Si on N2, relaxing moves the nearest atoms: 5 Hf by 0.13 Å outwards on average; 1 Sc by 0.16 Å outwards. The Si ends 0.05 Å off the site, and as nearest neighbours has 1 Sc at 2.36 Å and 5 Hf at 2.38 to 2.42 Å. By the cell's stress and the host's bulk modulus, each atom of Si would swell the crystal by 13.9 Å³, or 121% of a mean atom's volume. For the fixed cell's strain, 0.12 eV has been taken off its energy there. For a large misfit, larger cells changed the heats by up to 0.2 eV in our three tests, and may change them by more. This state has no moments, and no run started with one on the solute.", "On N1 the Si would change the volume by +14.0 Å³, and has 2 Sc at 2.39 Å and 4 Hf at 2.39 Å. On Hf it would change the volume by −3.8 Å³, and has 6 N at 1.87 to 2.49 Å. On Sc it would change the volume by −4.9 Å³, and has 6 N at 2.01 to 2.06 Å.", "No site between the atoms was calculated. Each cell was relaxed again after the Si had been pushed 0.3 Å off its place, so that no symmetry could hold it. That lowered the cell's energy by 0.04 eV for the lone Si on Hf, and the results above are for that form. A lower form may still have been missed. Zero-point motion and the entropy of vibrations are left out."]}, "run_times": {"this_property": ["Choice of a supercell: 2 s on 16 vCPUs (AMD EPYC).", "r²SCAN single point, 13 runs: from 25 s (80 atoms, 16 k-points, spin-polarised) to 18 min (80 atoms, 144 k-points) on 16 vCPUs, summing to 40 min.", "r²SCAN relaxation in a fixed cell, 13 runs (80 atoms, 16 k-points): from 26 s (6 steps) to 4.0 min (7 steps) on 16 vCPUs, summing to 22 min.", "Together these used 17 vCPU-hours.", "Its runs, timed or not, include those on the perfect crystal, but not any shared ones behind its elements' energies and its competing phases."]}}